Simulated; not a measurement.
{"material": "amorphous B₂Sr₂O₅ on 4H-SiC", "family": "amorphous insulators on GaN and silicon carbide", "design": {"channel": "4H-SiC", "host": "Sr", "guest": "B", "share": 0.5, "nitrogen": 0}, "what": "one cell of amorphous B₂Sr₂O₅", "formula": "Sr26B26O65", "method": "Quenched from the melt with the learned potential PET-MAD, which also gave the vibrations, and relaxed with its cell in r²SCAN (our DFT code). The gap with vibrations is from one snapshot, so its difference from the gap at rest is noisy. A gap is at Γ. It passes over one filled level for every 20 anions, and up to as many empty ones that are spread over fewer than ten atoms. The optical permittivity is from r²SCAN in VASP.", "check_against_measurements": {"summary": "Barriers for holes were compared with 18 photoemission values from three groups, mostly of simple oxides on GaN. A change of insulator within one group's values was 0.63 eV off, against 1.03 eV for predicting no change, but among the metal oxides alone it was hardly better than predicting no change. Barriers for electrons failed the same check (1.6 eV off, no better than no change), and oxynitrides, the interface's own dipole and the other properties are unchecked.", "properties": {"barrier for holes": {"bar": "missed, with an error in a change of 0.63 eV, where 0.5 was allowed and predicting no change gives 1.03", "least_change_taken_as_resolved": "0.65 eV"}}, "failed": {"barrier for electrons": "an error in a change of 1.63 eV, against a bar of 0.50 and 1.60 for predicting no change"}}, "known_limit": "Against 12 measured cases on GaN and SiC, ten of this method's conduction edges were within about 0.8 eV, as often high as low. MgO's was about 3 eV too low, and that of an oxide of Al and Ti 1.5 eV too high. So a change in the barrier for electrons between insulators was no better than predicting none.", "caveats": ["By our own rule, a cell is partly crystallised if its cations' strongest Bragg peak is over half a perfect crystal's. Glassy ones have 0.15 to 0.4 of it, and some lie between.", "The hybrid's gaps of these glasses can miss those of real films by about 2 eV either way. Silica's is 9.9 eV against a measured 8.9 (Afanas'ev and Stesmans, 2000), and MgO's barriers on GaN are 2.3 eV for holes and 0.1 for electrons, against a measured 1.2 and 2.8 (Supardan and colleagues, 2019)."], "quench_ps": 14.4, "partly_crystallised": false, "density_g_cm3": 3.422, "optical_permittivity_zz": 2.599, "gap_ev": {"r2scan": 3.945, "hse06": 4.993, "dielectric_dependent_pbe0": 6.991, "dielectric_dependent_pbe0_with_vibrations": 6.769}, "cations": {"B": {"anions_around": 2.962, "median_bond_angstrom": 1.377}, "Sr": {"anions_around": 6.769, "median_bond_angstrom": 2.572}}, "largest_force_left_ev_angstrom": 0.054, "structure_from_learned_potential": {"lattice_angstrom": [[12.147, 0.0, 0.0], [0.0, 12.147, 0.0], [0.0, 0.0, 12.147]], "sites_fractional": [["B", 0.3648, 0.6554, 0.1646], ["O", 0.6952, 0.8124, 0.8439], ["B", 0.6503, 0.0221, 0.4547], ["O", 0.2185, 0.1892, 0.1435], ["O", 0.8441, 0.8139, 0.1385], ["O", 0.6287, 0.7818, 0.336], ["O", 0.7625, 0.0864, 0.815], ["B", 0.1531, 0.2814, 0.1544], ["O", 0.9662, 0.0696, 0.669], ["B", 0.4133, 0.993, 0.9778], ["O", 0.8, 0.8243, 0.674], ["Sr", 0.5085, 0.9172, 0.2411], ["O", 0.0933, 0.8878, 0.9488], ["O", 0.518, 0.3135, 0.7376], ["Sr", 0.3483, 0.4852, 0.7934], ["O", 0.0192, 0.4752, 0.8576], ["O", 0.8007, 0.464, 0.2416], ["O", 0.9199, 0.5707, 0.3592], ["O", 0.7078, 0.366, 0.5608], ["O", 0.9647, 0.3229, 0.7424], ["O", 0.6992, 0.3134, 0.8155], ["O", 0.0693, 0.6726, 0.5591], ["O", 0.2132, 0.3774, 0.6851], ["O", 0.9359, 0.504, 0.6781], ["O", 0.9555, 0.0971, 0.8649], ["B", 0.5244, 0.6918, 0.7132], ["Sr", 0.8247, 0.2212, 0.6446], ["O", 0.2801, 0.3918, 0.9477], ["B", 0.8962, 0.5275, 0.258], ["B", 0.2193, 0.2719, 0.6467], ["Sr", 0.1361, 0.5145, 0.0369], ["Sr", 0.2085, 0.9878, 0.1008], ["Sr", 0.6296, 0.9464, 0.7169], ["O", 0.7125, 0.1782, 0.1803], ["Sr", 0.8842, 0.9474, 0.5267], ["O", 0.4809, 0.0709, 0.6189], ["B", 0.6044, 0.1788, 0.2121], ["Sr", 0.8512, 0.6274, 0.0048], ["O", 0.2297, 0.641, 0.7792], ["O", 0.827, 0.2237, 0.9406], ["Sr", 0.8294, 0.0072, 0.217], ["B", 0.1377, 0.9008, 0.8462], ["B", 0.771, 0.3217, 0.9071], ["O", 0.0993, 0.988, 0.7823], ["Sr", 0.0354, 0.6624, 0.7701], ["O", 0.4544, 0.7061, 0.1774], ["O", 0.2144, 0.8342, 0.8016], ["O", 0.0787, 0.3117, 0.0734], ["Sr", 0.5324, 0.7817, 0.9689], ["O", 0.117, 0.8034, 0.1205], ["B", 0.972, 0.434, 0.7628], ["O", 0.3472, 0.0369, 0.4758], ["O", 0.1624, 0.0007, 0.2957], ["B", 0.5828, 0.2888, 0.825], ["B", 0.7165, 0.8312, 0.3772], ["B", 0.0018, 0.049, 0.7705], ["Sr", 0.0579, 0.3952, 0.5435], ["B", 0.6649, 0.4637, 0.5122], ["B", 0.7335, 0.807, 0.1163], ["O", 0.4992, 0.9817, 0.8999], ["O", 0.1744, 0.5343, 0.4517], ["Sr", 0.9913, 0.7477, 0.2626], ["B", 0.8462, 0.1313, 0.8685], ["B", 0.4487, 0.0374, 0.5166], ["O", 0.5377, 0.0098, 0.4406], ["O", 0.9196, 0.1884, 0.2831], ["Sr", 0.7218, 0.5077, 0.7461], ["O", 0.7018, 0.0883, 0.5271], ["O", 0.9597, 0.5479, 0.1648], ["O", 0.9748, 0.9424, 0.3293], ["O", 0.4074, 0.9243, 0.0669], ["O", 0.1988, 0.2476, 0.5377], ["O", 0.5242, 0.1206, 0.1621], ["O", 0.2811, 0.5946, 0.1635], ["O", 0.3573, 0.729, 0.8996], ["O", 0.5344, 0.5996, 0.7622], ["Sr", 0.2493, 0.1746, 0.353], ["Sr", 0.1253, 0.286, 0.8711], ["O", 0.6709, 0.9043, 0.1126], ["Sr", 0.3888, 0.2675, 0.0572], ["Sr", 0.8908, 0.3261, 0.1189], ["Sr", 0.7603, 0.3129, 0.3613], ["O", 0.686, 0.562, 0.5605], ["O", 0.4084, 0.3025, 0.3857], ["Sr", 0.1723, 0.0442, 0.5879], ["Sr", 0.8552, 0.6477, 0.5395], ["O", 0.5464, 0.2387, 0.9173], ["O", 0.168, 0.3459, 0.2472], ["O", 0.9289, 0.2534, 0.4685], ["O", 0.8272, 0.6734, 0.7997], ["O", 0.7889, 0.417, 0.9558], ["O", 0.6072, 0.4503, 0.4169], ["O", 0.2329, 0.1855, 0.7208], ["O", 0.5143, 0.7842, 0.6689], ["O", 0.0442, 0.1042, 0.4132], ["B", 0.9633, 0.185, 0.3859], ["B", 0.0847, 0.7888, 0.0169], ["O", 0.7147, 0.9568, 0.3825], ["O", 0.0709, 0.8741, 0.5469], ["Sr", 0.5318, 0.2642, 0.5397], ["O", 0.5767, 0.2432, 0.3069], ["B", 0.2724, 0.7301, 0.8313], ["O", 0.156, 0.7361, 0.4186], ["B", 0.0628, 0.0095, 0.3395], ["B", 0.4821, 0.3146, 0.3013], ["Sr", 0.6452, 0.0778, 0.9997], ["B", 0.0984, 0.778, 0.5116], ["O", 0.8133, 0.7909, 0.4117], ["O", 0.686, 0.7055, 0.0949], ["O", 0.3377, 0.0766, 0.9648], ["O", 0.0429, 0.6966, 0.9701], ["B", 0.1388, 0.6323, 0.4709], ["Sr", 0.6326, 0.5929, 0.2661], ["O", 0.4662, 0.3827, 0.2152], ["Sr", 0.3007, 0.4614, 0.3195], ["B", 0.7743, 0.772, 0.7741], ["Sr", 0.4071, 0.1376, 0.7915]]}, "structure_after_r2scan": {"lattice_angstrom": [[12.25, 0.258, -0.025], [0.258, 11.869, 0.096], [-0.025, 0.096, 12.018]], "sites_fractional": [["B", 0.3591, 0.6671, 0.0752], ["O", 0.684, 0.7892, 0.8274], ["B", 0.6565, 0.0198, 0.4562], ["O", 0.2105, 0.1724, 0.1486], ["O", 0.8521, 0.811, 0.1383], ["O", 0.6414, 0.7735, 0.3292], ["O", 0.7594, 0.0788, 0.818], ["B", 0.163, 0.2782, 0.1367], ["O", 0.9661, 0.0647, 0.6695], ["B", 0.4137, 0.9975, 0.9803], ["O", 0.793, 0.8264, 0.6645], ["Sr", 0.5226, 0.9245, 0.2481], ["O", 0.089, 0.8989, 0.9669], ["O", 0.51, 0.3318, 0.7387], ["Sr", 0.3381, 0.4647, 0.7807], ["O", 0.014, 0.4769, 0.8584], ["O", 0.7996, 0.4685, 0.2365], ["O", 0.9275, 0.5391, 0.3706], ["O", 0.7011, 0.3762, 0.5655], ["O", 0.9384, 0.322, 0.7655], ["O", 0.6901, 0.3153, 0.8167], ["O", 0.097, 0.6504, 0.5605], ["O", 0.1955, 0.3794, 0.6716], ["O", 0.9463, 0.499, 0.6696], ["O", 0.9511, 0.0882, 0.8672], ["B", 0.496, 0.7085, 0.7215], ["Sr", 0.8229, 0.2252, 0.6457], ["O", 0.2796, 0.3503, 0.9217], ["B", 0.8989, 0.5168, 0.2618], ["B", 0.2027, 0.2712, 0.634], ["Sr", 0.1371, 0.5037, 0.0276], ["Sr", 0.2194, 0.9712, 0.1204], ["Sr", 0.6248, 0.952, 0.7155], ["O", 0.7153, 0.1833, 0.1838], ["Sr", 0.8881, 0.9461, 0.5242], ["O", 0.4836, 0.0898, 0.6219], ["B", 0.6104, 0.1849, 0.2205], ["Sr", 0.8602, 0.6216, 0.001], ["O", 0.2337, 0.6229, 0.8512], ["O", 0.8177, 0.2167, 0.9446], ["Sr", 0.8401, 0.008, 0.2117], ["B", 0.1365, 0.9, 0.8652], ["B", 0.7644, 0.3205, 0.907], ["O", 0.1005, 0.9783, 0.7856], ["Sr", 0.0452, 0.6577, 0.7701], ["O", 0.4549, 0.68, 0.1303], ["O", 0.2154, 0.8211, 0.8357], ["O", 0.074, 0.3024, 0.0687], ["Sr", 0.5436, 0.7871, 0.9746], ["O", 0.1128, 0.7967, 0.1336], ["B", 0.9644, 0.4329, 0.7651], ["O", 0.3566, 0.0488, 0.4752], ["O", 0.1718, 0.0029, 0.3204], ["B", 0.5745, 0.2982, 0.8267], ["B", 0.726, 0.824, 0.3712], ["B", 0.0006, 0.0414, 0.7719], ["Sr", 0.0539, 0.4144, 0.515], ["B", 0.6582, 0.4787, 0.5163], ["B", 0.7433, 0.8079, 0.1135], ["O", 0.4981, 0.9892, 0.9001], ["O", 0.2003, 0.5308, 0.4277], ["Sr", 0.9905, 0.7343, 0.27], ["B", 0.8413, 0.1241, 0.8709], ["B", 0.4552, 0.0471, 0.5214], ["O", 0.5452, 0.004, 0.4522], ["O", 0.923, 0.1932, 0.2869], ["Sr", 0.6964, 0.5199, 0.7588], ["O", 0.7088, 0.0866, 0.5259], ["O", 0.9646, 0.5408, 0.1715], ["O", 0.9862, 0.936, 0.325], ["O", 0.4224, 0.9337, 0.0764], ["O", 0.1834, 0.2477, 0.524], ["O", 0.5289, 0.1288, 0.1728], ["O", 0.2823, 0.5972, 0.1058], ["O", 0.3396, 0.7361, 0.9731], ["O", 0.5032, 0.6132, 0.7723], ["Sr", 0.2595, 0.1896, 0.3499], ["Sr", 0.1131, 0.267, 0.8675], ["O", 0.6794, 0.909, 0.1098], ["Sr", 0.3834, 0.2674, 0.0668], ["Sr", 0.8889, 0.3206, 0.1168], ["Sr", 0.7619, 0.3233, 0.3666], ["O", 0.6745, 0.5764, 0.5705], ["O", 0.4106, 0.3235, 0.3751], ["Sr", 0.1735, 0.0368, 0.578], ["Sr", 0.8495, 0.6424, 0.5477], ["O", 0.5379, 0.2479, 0.9196], ["O", 0.2152, 0.3637, 0.1909], ["O", 0.9266, 0.2591, 0.4734], ["O", 0.8371, 0.6683, 0.7857], ["O", 0.7805, 0.4175, 0.9557], ["O", 0.6055, 0.4686, 0.4171], ["O", 0.2195, 0.1811, 0.7085], ["O", 0.4843, 0.8047, 0.6782], ["O", 0.0326, 0.0946, 0.4262], ["B", 0.9607, 0.1851, 0.3935], ["B", 0.0774, 0.7923, 0.0294], ["O", 0.7171, 0.954, 0.3781], ["O", 0.0693, 0.8557, 0.5659], ["Sr", 0.5285, 0.2799, 0.5378], ["O", 0.5838, 0.2476, 0.3186], ["B", 0.2628, 0.7216, 0.8898], ["O", 0.165, 0.7391, 0.4207], ["B", 0.067, 0.0059, 0.3483], ["B", 0.4928, 0.3278, 0.2996], ["Sr", 0.641, 0.0866, 0.0024], ["B", 0.1074, 0.7648, 0.5199], ["O", 0.825, 0.7851, 0.4055], ["O", 0.6975, 0.7072, 0.087], ["O", 0.3265, 0.0716, 0.964], ["O", 0.0367, 0.706, 0.9723], ["B", 0.1629, 0.6266, 0.4626], ["Sr", 0.6186, 0.5858, 0.2374], ["O", 0.4918, 0.3945, 0.2077], ["Sr", 0.3248, 0.5004, 0.2749], ["B", 0.7724, 0.7644, 0.7613], ["Sr", 0.3921, 0.1557, 0.797]]}, "run_times": ["r²SCAN and HSE06 on the channel's crystal in our DFT code (8 atoms): 8 s on 16 vCPUs (Intel Xeon).", "melt, quench and vibrations of the glass with PET-MAD, 6 runs (117 atoms): 2,378 to 2,568 s each on 4 vCPUs (AMD EPYC).", "r²SCAN relaxation of the glass in our DFT code, 6 runs (117 atoms): 240 to 799 s each on 16 vCPUs (AMD EPYC, Intel Xeon).", "levels of the glass in our DFT code, once with HSE06 and twice with dielectric-dependent PBE0, 6 runs (117 atoms): 255 to 711 s each on 16 vCPUs (AMD EPYC, Intel Xeon).", "melt and quench of the insulator on the channel with PET-MAD, 10 runs (288 atoms): 840 to 2,467 s each on 16 vCPUs (AMD EPYC, Intel Xeon).", "r²SCAN relaxation of the stack in our DFT code, 10 runs (384 atoms): 297 to 663 s each on 16 vCPUs (AMD EPYC, Intel Xeon)."]}